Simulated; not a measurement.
{"material": "amorphous In₂Zn₂O₅ on GaN", "family": "amorphous insulators on GaN and silicon carbide", "design": {"channel": "GaN", "host": "Zn", "guest": "In", "share": 0.5, "nitrogen": 0}, "what": "one periodic stack of amorphous In₂Zn₂O₅ and GaN(0001), with two interfaces", "formula": "Ga120In30Zn30H18N120O84", "method": "Quenched from the melt with the learned potential PET-MAD, and partly relaxed in r²SCAN with the channel's inner planes held. The barriers use this stack's line-up, HSE06 edges for the channel, and dielectric-dependent PBE0 edges for the vibrating glass. The channel is two mirrored halves, whose backs are capped with hydrogen and face each other across a gap.", "check_against_measurements": {"summary": "Barriers for holes were compared with 18 photoemission values from three groups, mostly of simple oxides on GaN. A change of insulator within one group's values was 0.63 eV off, against 1.03 eV for predicting no change, but among the metal oxides alone it was hardly better than predicting no change. Barriers for electrons failed the same check (1.6 eV off, no better than no change), and oxynitrides, the interface's own dipole and the other properties are unchecked.", "properties": {"barrier for holes": {"bar": "missed, with an error in a change of 0.63 eV, where 0.5 was allowed and predicting no change gives 1.03", "least_change_taken_as_resolved": "0.65 eV"}}, "failed": {"barrier for electrons": "an error in a change of 1.63 eV, against a bar of 0.50 and 1.60 for predicting no change"}}, "known_limit": "Against 12 measured cases on GaN and SiC, ten of this method's conduction edges were within about 0.8 eV, as often high as low. MgO's was about 3 eV too low, and that of an oxide of Al and Ti 1.5 eV too high. So a change in the barrier for electrons between insulators was no better than predicting none.", "caveats": ["By our own rule, a cell is partly crystallised if its cations' strongest Bragg peak is over half a perfect crystal's. Glassy ones have 0.15 to 0.4 of it, and some lie between.", "The hybrid's gaps of these glasses can miss those of real films by about 2 eV either way. Silica's is 9.9 eV against a measured 8.9 (Afanas'ev and Stesmans, 2000), and MgO's barriers on GaN are 2.3 eV for holes and 0.1 for electrons, against a measured 1.2 and 2.8 (Supardan and colleagues, 2019)."], "against_photoemission": "This very pair wasn't compared. In the check's ZnO on GaN, the barrier for holes is 0.71 eV below one group's measured value. This design may miss by another amount.", "quench_ps": 14.1, "partly_crystallised": false, "strongest_bragg_peak_of_the_cations": 0.247, "barriers_ev": {"electrons": -1.532, "holes": 0.815}, "r2scan_gap_at_one_k_point_ev": 1.304, "largest_force_left_ev_angstrom": 0.026, "structure_from_learned_potential": {"lattice_angstrom": [[9.567, 5.524, 0.0], [-9.567, 5.524, 0.0], [0.0, 0.0, 48.373]], "sites_fractional": [["Ga", 0.9975, 0.4984, 0.5815], ["Ga", 0.1609, 0.8302, 0.5781], ["Ga", 0.9983, 0.0005, 0.5801], ["Ga", 0.1639, 0.3324, 0.5812], ["Ga", 0.3315, 0.6647, 0.579], ["Ga", 0.3323, 0.1693, 0.5798], ["Ga", 0.499, 0.4982, 0.5808], ["Ga", 0.6675, 0.8329, 0.5793], ["Ga", 0.4952, 0.9962, 0.5787], ["Ga", 0.6621, 0.3285, 0.5804], ["Ga", 0.8326, 0.6651, 0.58], ["Ga", 0.8318, 0.1658, 0.5807], ["N", 0.1631, 0.6627, 0.5666], ["N", 0.3296, 0.0001, 0.5665], ["N", 0.1653, 0.1679, 0.567], ["N", 0.3318, 0.4972, 0.5672], ["N", 0.4984, 0.831, 0.5663], ["N", 0.4994, 0.3333, 0.5667], ["N", 0.6651, 0.6639, 0.5669], ["N", 0.8326, 0.001, 0.5665], ["N", 0.6639, 0.1635, 0.5668], ["N", 0.8311, 0.4962, 0.5675], ["N", 0.9955, 0.8327, 0.5661], ["N", 0.9986, 0.3336, 0.5676], ["Ga", 0.1658, 0.6655, 0.5263], ["Ga", 0.333, 0.0004, 0.5262], ["Ga", 0.1664, 0.167, 0.5267], ["Ga", 0.3332, 0.4991, 0.5267], ["Ga", 0.5, 0.833, 0.5261], ["Ga", 0.5002, 0.3336, 0.5265], ["Ga", 0.6664, 0.666, 0.5266], ["Ga", 0.8335, 0.0005, 0.5264], ["Ga", 0.6668, 0.1665, 0.5265], ["Ga", 0.8333, 0.4994, 0.5269], ["Ga", 0.999, 0.8334, 0.5262], ["Ga", 0.0, 0.3335, 0.527], ["N", 0.0, 0.5, 0.5131], ["N", 0.1667, 0.8333, 0.5131], ["N", 0.0, 0.0, 0.5131], ["N", 0.1667, 0.3333, 0.5131], ["N", 0.3333, 0.6667, 0.5131], ["N", 0.3333, 0.1667, 0.5131], ["N", 0.5, 0.5, 0.5131], ["N", 0.6667, 0.8333, 0.5131], ["N", 0.5, 0.0, 0.5131], ["N", 0.6667, 0.3333, 0.5131], ["N", 0.8333, 0.6667, 0.5131], ["N", 0.8333, 0.1667, 0.5131], ["Ga", 0.0, 0.5, 0.4726], ["Ga", 0.1667, 0.8333, 0.4726], ["Ga", 0.0, 0.0, 0.4726], ["Ga", 0.1667, 0.3333, 0.4726], ["Ga", 0.3333, 0.6667, 0.4726], ["Ga", 0.3333, 0.1667, 0.4726], ["Ga", 0.5, 0.5, 0.4726], ["Ga", 0.6667, 0.8333, 0.4726], ["Ga", 0.5, 0.0, 0.4726], ["Ga", 0.6667, 0.3333, 0.4726], ["Ga", 0.8333, 0.6667, 0.4726], ["Ga", 0.8333, 0.1667, 0.4726], ["N", 0.1667, 0.6667, 0.4594], ["N", 0.3333, 1.0, 0.4594], ["N", 0.1667, 0.1667, 0.4594], ["N", 0.3333, 0.5, 0.4594], ["N", 0.5, 0.8333, 0.4594], ["N", 0.5, 0.3333, 0.4594], ["N", 0.6667, 0.6667, 0.4594], ["N", 0.8333, 1.0, 0.4594], ["N", 0.6667, 0.1667, 0.4594], ["N", 0.8333, 0.5, 0.4594], ["N", 0.0, 0.8333, 0.4594], ["N", 1.0, 0.3333, 0.4594], ["Ga", 0.1667, 0.6667, 0.419], ["Ga", 0.3333, 1.0, 0.419], ["Ga", 0.1667, 0.1667, 0.419], ["Ga", 0.3333, 0.5, 0.419], ["Ga", 0.5, 0.8333, 0.419], ["Ga", 0.5, 0.3333, 0.419], ["Ga", 0.6667, 0.6667, 0.419], ["Ga", 0.8333, 1.0, 0.419], ["Ga", 0.6667, 0.1667, 0.419], ["Ga", 0.8333, 0.5, 0.419], ["Ga", 0.0, 0.8333, 0.419], ["Ga", 1.0, 0.3333, 0.419], ["N", 0.0, 0.5, 0.4057], ["N", 0.1667, 0.8333, 0.4057], ["N", 0.0, 0.0, 0.4057], ["N", 0.1667, 0.3333, 0.4057], ["N", 0.3333, 0.6667, 0.4057], ["N", 0.3333, 0.1667, 0.4057], ["N", 0.5, 0.5, 0.4057], ["N", 0.6667, 0.8333, 0.4057], ["N", 0.5, 0.0, 0.4057], ["N", 0.6667, 0.3333, 0.4057], ["N", 0.8333, 0.6667, 0.4057], ["N", 0.8333, 0.1667, 0.4057], ["Ga", 0.0, 0.5, 0.3653], ["Ga", 0.1667, 0.8333, 0.3653], ["Ga", 0.0, 0.0, 0.3653], ["Ga", 0.1667, 0.3333, 0.3653], ["Ga", 0.3333, 0.6667, 0.3653], ["Ga", 0.3333, 0.1667, 0.3653], ["Ga", 0.5, 0.5, 0.3653], ["Ga", 0.6667, 0.8333, 0.3653], ["Ga", 0.5, 0.0, 0.3653], ["Ga", 0.6667, 0.3333, 0.3653], ["Ga", 0.8333, 0.6667, 0.3653], ["Ga", 0.8333, 0.1667, 0.3653], ["N", 0.1667, 0.6667, 0.352], ["N", 0.3333, 1.0, 0.352], ["N", 0.1667, 0.1667, 0.352], ["N", 0.3333, 0.5, 0.352], ["N", 0.5, 0.8333, 0.352], ["N", 0.5, 0.3333, 0.352], ["N", 0.6667, 0.6667, 0.352], ["N", 0.8333, 1.0, 0.352], ["N", 0.6667, 0.1667, 0.352], ["N", 0.8333, 0.5, 0.352], ["N", 0.0, 0.8333, 0.352], ["N", 1.0, 0.3333, 0.352], ["H", 0.3333, 1.0, 0.3309], ["H", 0.1667, 0.1667, 0.3309], ["H", 0.3333, 0.5, 0.3309], ["H", 0.5, 0.8333, 0.3309], ["H", 0.6667, 0.6667, 0.3309], ["H", 0.6667, 0.1667, 0.3309], ["H", 0.8333, 0.5, 0.3309], ["H", 0.0, 0.8333, 0.3309], ["H", 1.0, 0.3333, 0.3309], ["Ga", 0.0026, 0.5031, 0.9988], ["Ga", 0.1686, 0.8357, 0.9993], ["Ga", 0.0035, 0.0018, 0.9984], ["Ga", 0.1698, 0.3359, 0.0002], ["Ga", 0.3382, 0.6714, 0.9981], ["Ga", 0.336, 0.168, 0.0021], ["Ga", 0.5018, 0.501, 0.0014], ["Ga", 0.673, 0.8404, 0.0012], ["Ga", 0.5053, 0.0041, 0.0006], ["Ga", 0.6691, 0.335, 0.9976], ["Ga", 0.834, 0.6685, 0.999], ["Ga", 0.839, 0.1702, 0.9997], ["N", 0.1691, 0.6689, 0.0123], ["N", 0.3356, 0.9999, 0.0134], ["N", 0.168, 0.1681, 0.0134], ["N", 0.3352, 0.5041, 0.0132], ["N", 0.5034, 0.8365, 0.0134], ["N", 0.5049, 0.3348, 0.0137], ["N", 0.6694, 0.6699, 0.0134], ["N", 0.84, 0.0056, 0.0135], ["N", 0.6722, 0.1711, 0.0129], ["N", 0.8352, 0.5021, 0.0121], ["N", 0.0013, 0.8339, 0.0126], ["N", 0.0037, 0.3379, 0.0129], ["Ga", 0.1671, 0.6669, 0.0529], ["Ga", 0.3334, 0.9993, 0.0537], ["Ga", 0.1661, 0.1665, 0.0535], ["Ga", 0.3334, 0.501, 0.0534], ["Ga", 0.5, 0.8333, 0.0535], ["Ga", 0.5015, 0.3336, 0.0537], ["Ga", 0.6675, 0.6672, 0.0536], ["Ga", 0.8348, 0.0011, 0.0535], ["Ga", 0.6677, 0.1678, 0.0532], ["Ga", 0.8335, 0.5001, 0.0528], ["Ga", 0.0001, 0.8334, 0.053], ["Ga", 0.0004, 0.3341, 0.0533], ["N", 0.0, 0.5, 0.0669], ["N", 0.1667, 0.8333, 0.0669], ["N", 0.0, 0.0, 0.0669], ["N", 0.1667, 0.3333, 0.0669], ["N", 0.3333, 0.6667, 0.0669], ["N", 0.3333, 0.1667, 0.0669], ["N", 0.5, 0.5, 0.0669], ["N", 0.6667, 0.8333, 0.0669], ["N", 0.5, 0.0, 0.0669], ["N", 0.6667, 0.3333, 0.0669], ["N", 0.8333, 0.6667, 0.0669], ["N", 0.8333, 0.1667, 0.0669], ["Ga", 0.0, 0.5, 0.1074], ["Ga", 0.1667, 0.8333, 0.1074], ["Ga", 0.0, 0.0, 0.1074], ["Ga", 0.1667, 0.3333, 0.1074], ["Ga", 0.3333, 0.6667, 0.1074], ["Ga", 0.3333, 0.1667, 0.1074], ["Ga", 0.5, 0.5, 0.1074], ["Ga", 0.6667, 0.8333, 0.1074], ["Ga", 0.5, 0.0, 0.1074], ["Ga", 0.6667, 0.3333, 0.1074], ["Ga", 0.8333, 0.6667, 0.1074], ["Ga", 0.8333, 0.1667, 0.1074], ["N", 0.1667, 0.6667, 0.1206], ["N", 0.3333, 1.0, 0.1206], ["N", 0.1667, 0.1667, 0.1206], ["N", 0.3333, 0.5, 0.1206], ["N", 0.5, 0.8333, 0.1206], ["N", 0.5, 0.3333, 0.1206], ["N", 0.6667, 0.6667, 0.1206], ["N", 0.8333, 1.0, 0.1206], ["N", 0.6667, 0.1667, 0.1206], ["N", 0.8333, 0.5, 0.1206], ["N", 0.0, 0.8333, 0.1206], ["N", 1.0, 0.3333, 0.1206], ["Ga", 0.1667, 0.6667, 0.1611], ["Ga", 0.3333, 1.0, 0.1611], ["Ga", 0.1667, 0.1667, 0.1611], ["Ga", 0.3333, 0.5, 0.1611], ["Ga", 0.5, 0.8333, 0.1611], ["Ga", 0.5, 0.3333, 0.1611], ["Ga", 0.6667, 0.6667, 0.1611], ["Ga", 0.8333, 1.0, 0.1611], ["Ga", 0.6667, 0.1667, 0.1611], ["Ga", 0.8333, 0.5, 0.1611], ["Ga", 0.0, 0.8333, 0.1611], ["Ga", 1.0, 0.3333, 0.1611], ["N", 0.0, 0.5, 0.1743], ["N", 0.1667, 0.8333, 0.1743], ["N", 0.0, 0.0, 0.1743], ["N", 0.1667, 0.3333, 0.1743], ["N", 0.3333, 0.6667, 0.1743], ["N", 0.3333, 0.1667, 0.1743], ["N", 0.5, 0.5, 0.1743], ["N", 0.6667, 0.8333, 0.1743], ["N", 0.5, 0.0, 0.1743], ["N", 0.6667, 0.3333, 0.1743], ["N", 0.8333, 0.6667, 0.1743], ["N", 0.8333, 0.1667, 0.1743], ["Ga", 0.0, 0.5, 0.2148], ["Ga", 0.1667, 0.8333, 0.2148], ["Ga", 0.0, 0.0, 0.2148], ["Ga", 0.1667, 0.3333, 0.2148], ["Ga", 0.3333, 0.6667, 0.2148], ["Ga", 0.3333, 0.1667, 0.2148], ["Ga", 0.5, 0.5, 0.2148], ["Ga", 0.6667, 0.8333, 0.2148], ["Ga", 0.5, 0.0, 0.2148], ["Ga", 0.6667, 0.3333, 0.2148], ["Ga", 0.8333, 0.6667, 0.2148], ["Ga", 0.8333, 0.1667, 0.2148], ["N", 0.1667, 0.6667, 0.228], ["N", 0.3333, 1.0, 0.228], ["N", 0.1667, 0.1667, 0.228], ["N", 0.3333, 0.5, 0.228], ["N", 0.5, 0.8333, 0.228], ["N", 0.5, 0.3333, 0.228], ["N", 0.6667, 0.6667, 0.228], ["N", 0.8333, 1.0, 0.228], ["N", 0.6667, 0.1667, 0.228], ["N", 0.8333, 0.5, 0.228], ["N", 0.0, 0.8333, 0.228], ["N", 1.0, 0.3333, 0.228], ["H", 0.3333, 1.0, 0.2491], ["H", 0.1667, 0.1667, 0.2491], ["H", 0.3333, 0.5, 0.2491], ["H", 0.5, 0.8333, 0.2491], ["H", 0.6667, 0.6667, 0.2491], ["H", 0.6667, 0.1667, 0.2491], ["H", 0.8333, 0.5, 0.2491], ["H", 0.0, 0.8333, 0.2491], ["H", 1.0, 0.3333, 0.2491], ["In", 0.5798, 0.9088, 0.8796], ["O", 0.1632, 0.042, 0.8618], ["O", 0.7239, 0.5369, 0.9007], ["O", 0.6588, 0.9932, 0.6613], ["Zn", 0.5026, 0.2922, 0.729], ["In", 0.1283, 0.6481, 0.6995], ["O", 0.5178, 0.0192, 0.9622], ["O", 0.3191, 0.944, 0.8036], ["In", 0.9477, 0.9224, 0.7874], ["O", 0.3695, 0.3893, 0.9039], ["In", 0.8834, 0.4016, 0.8145], ["O", 0.5658, 0.7094, 0.9156], ["In", 0.8862, 0.2376, 0.8794], ["O", 0.7734, 0.9415, 0.7822], ["O", 0.3283, 0.6895, 0.8153], ["O", 0.0522, 0.5744, 0.7932], ["Zn", 0.3524, 0.5603, 0.7621], ["O", 0.2258, 0.8513, 0.7207], ["O", 0.6684, 0.8309, 0.6171], ["O", 0.9979, 0.9885, 0.9608], ["In", 0.6716, 0.6629, 0.6421], ["Zn", 0.582, 0.4229, 0.7984], ["In", 0.2716, 0.9324, 0.8793], ["In", 0.3421, 0.3273, 0.9437], ["Zn", 0.5571, 0.604, 0.7199], ["O", 0.4882, 0.1357, 0.6702], ["Zn", 0.4123, 0.9688, 0.7364], ["O", 0.8872, 0.8847, 0.9085], ["O", 0.3403, 0.1675, 0.9641], ["O", 0.8424, 0.8316, 0.6616], ["O", 0.6819, 0.3313, 0.9594], ["O", 0.3483, 0.6994, 0.9606], ["O", 0.5016, 0.2831, 0.8528], ["O", 0.6269, 0.4828, 0.7244], ["O", 0.8182, 0.1275, 0.7244], ["Zn", 0.2368, 0.4017, 0.699], ["O", 0.8235, 0.505, 0.8454], ["O", 0.3434, 0.1111, 0.905], ["In", 0.0288, 0.3478, 0.9365], ["O", 0.3337, 0.1738, 0.6184], ["Zn", 0.3056, 0.9595, 0.6841], ["O", 0.1373, 0.0746, 0.7704], ["O", 0.1495, 0.8211, 0.616], ["O", 0.6633, 0.0089, 0.9174], ["O", 0.6026, 0.5842, 0.8132], ["Zn", 0.6926, 0.1765, 0.941], ["In", 0.1787, 0.6821, 0.9356], ["O", 0.836, 0.7622, 0.8603], ["O", 0.1268, 0.7507, 0.86], ["Zn", 0.1698, 0.6756, 0.6356], ["Zn", 0.3126, 0.0872, 0.7796], ["Zn", 0.5615, 0.8213, 0.688], ["O", 0.3442, 0.8538, 0.9128], ["O", 0.4885, 0.7507, 0.7631], ["O", 0.8552, 0.1779, 0.9611], ["O", 0.3585, 0.1171, 0.7383], ["O", 0.5319, 0.9365, 0.7126], ["Zn", 0.9478, 0.3178, 0.7448], ["O", 0.7069, 0.1856, 0.8133], ["Zn", 0.6476, 0.1416, 0.6357], ["Zn", 0.9997, 0.8404, 0.6384], ["O", 0.4959, 0.4922, 0.6195], ["In", 0.3147, 0.241, 0.8734], ["O", 0.8117, 0.3267, 0.6702], ["O", 0.2696, 0.7762, 0.6683], ["O", 0.9444, 0.6549, 0.6875], ["Zn", 0.6625, 0.4156, 0.8707], ["O", 0.961, 0.2762, 0.7851], ["Zn", 0.5201, 0.8504, 0.9432], ["In", 0.8533, 0.0128, 0.9358], ["In", 0.5091, 0.1307, 0.8288], ["O", 0.4837, 0.7001, 0.8646], ["O", 0.4786, 0.9838, 0.6172], ["In", 0.4563, 0.8618, 0.7931], ["O", 0.9831, 0.0754, 0.8223], ["O", 0.9842, 0.158, 0.6652], ["O", 0.6698, 0.2682, 0.7263], ["In", 0.4926, 0.3119, 0.6483], ["Zn", 0.1444, 0.9687, 0.7343], ["O", 0.9954, 0.1858, 0.9077], ["Zn", 0.8134, 0.4824, 0.6372], ["Zn", 0.6445, 0.6674, 0.9487], ["O", 0.3288, 0.6653, 0.6175], ["O", 0.0041, 0.6868, 0.9159], ["O", 0.5029, 0.6751, 0.662], ["O", 0.1784, 0.9848, 0.6594], ["Zn", 0.7196, 0.7123, 0.8942], ["O", 0.0428, 0.0054, 0.7079], ["O", 0.3678, 0.5409, 0.7231], ["O", 0.8275, 0.1695, 0.6188], ["Zn", 0.9862, 0.8296, 0.9398], ["In", 0.9341, 0.6156, 0.7647], ["In", 0.351, 0.015, 0.941], ["O", 0.1547, 0.4835, 0.6722], ["O", 0.6943, 0.7966, 0.7145], ["Zn", 0.5043, 0.832, 0.6349], ["In", 0.9504, 0.9804, 0.8658], ["In", 0.3276, 0.5041, 0.6429], ["O", 0.673, 0.4876, 0.6639], ["O", 0.6821, 0.8505, 0.9631], ["In", 0.1547, 0.744, 0.8189], ["O", 0.0067, 0.5069, 0.9598], ["O", 0.836, 0.3287, 0.9122], ["In", 0.8868, 0.8024, 0.703], ["In", 0.1554, 0.1545, 0.6458], ["O", 0.1766, 0.3362, 0.962], ["O", 0.8371, 0.6588, 0.6183], ["O", 0.5592, 0.0289, 0.7658], ["O", 0.7589, 0.4343, 0.782], ["Zn", 0.6564, 0.2325, 0.7697], ["O", 0.8189, 0.6643, 0.9601], ["Zn", 0.3152, 0.9913, 0.6315], ["O", 0.9726, 0.5028, 0.7304], ["O", 0.1741, 0.5199, 0.9114], ["In", 0.7828, 0.4582, 0.7013], ["O", 0.9972, 0.0035, 0.618], ["O", 0.1699, 0.8461, 0.9605], ["O", 0.2779, 0.4053, 0.7867], ["O", 0.1588, 0.3346, 0.62], ["O", 0.9957, 0.5031, 0.6213], ["O", 0.6533, 0.3134, 0.6188], ["O", 0.9597, 0.7563, 0.8037], ["In", 0.3684, 0.5743, 0.8979], ["In", 0.9815, 0.3297, 0.6468], ["O", 0.9435, 0.7904, 0.7469], ["Zn", 0.8272, 0.9944, 0.6421], ["O", 0.4902, 0.2317, 0.7922], ["In", 0.672, 0.1353, 0.6945], ["In", 0.114, 0.2991, 0.8185], ["In", 0.4226, 0.5761, 0.8286], ["Zn", 0.8196, 0.0958, 0.8079], ["Zn", 0.7935, 0.6542, 0.8273], ["Zn", 0.9725, 0.1276, 0.7054], ["Zn", 0.9408, 0.6602, 0.8766], ["In", 0.6737, 0.9309, 0.7449], ["O", 0.4596, 0.9765, 0.8576], ["O", 0.2826, 0.3831, 0.8467], ["O", 0.7823, 0.0325, 0.8619], ["O", 0.3204, 0.3345, 0.6676], ["O", 0.9868, 0.3455, 0.8441], ["O", 0.1027, 0.296, 0.7276], ["In", 0.826, 0.5009, 0.9349], ["O", 0.5031, 0.4959, 0.9636], ["Zn", 0.1633, 0.2553, 0.7607]]}, "structure_after_r2scan": {"lattice_angstrom": [[9.567, 5.524, 0.0], [-9.567, 5.524, 0.0], [0.0, 0.0, 48.373]], "sites_fractional": [["Ga", 0.9968, 0.4976, 0.5816], ["Ga", 0.1602, 0.8294, 0.5782], ["Ga", 0.9976, 0.9997, 0.5802], ["Ga", 0.1633, 0.3317, 0.5814], ["Ga", 0.3313, 0.6641, 0.5793], ["Ga", 0.3317, 0.1686, 0.58], ["Ga", 0.4983, 0.4974, 0.581], ["Ga", 0.6669, 0.8322, 0.5795], ["Ga", 0.4947, 0.9957, 0.5789], ["Ga", 0.6614, 0.3276, 0.5804], ["Ga", 0.832, 0.6644, 0.58], ["Ga", 0.8312, 0.165, 0.5808], ["N", 0.1628, 0.6621, 0.5668], ["N", 0.3291, 0.9995, 0.5667], ["N", 0.1648, 0.1673, 0.5672], ["N", 0.3313, 0.4967, 0.5674], ["N", 0.498, 0.8306, 0.5665], ["N", 0.4988, 0.3326, 0.5669], ["N", 0.6644, 0.6633, 0.567], ["N", 0.832, 0.0003, 0.5667], ["N", 0.6634, 0.1629, 0.5669], ["N", 0.8305, 0.4955, 0.5676], ["N", 0.9951, 0.8322, 0.5662], ["N", 0.9981, 0.3329, 0.5677], ["Ga", 0.1658, 0.6654, 0.5264], ["Ga", 0.333, 0.0004, 0.5263], ["Ga", 0.1664, 0.167, 0.5267], ["Ga", 0.3331, 0.4991, 0.5268], ["Ga", 0.5, 0.833, 0.5262], ["Ga", 0.5001, 0.3336, 0.5265], ["Ga", 0.6663, 0.666, 0.5266], ["Ga", 0.8334, 0.0004, 0.5265], ["Ga", 0.6667, 0.1665, 0.5265], ["Ga", 0.8333, 0.4994, 0.5269], ["Ga", 0.9989, 0.8334, 0.5262], ["Ga", 1.0, 0.3335, 0.527], ["N", 0.0, 0.5, 0.5131], ["N", 0.1667, 0.8333, 0.5131], ["N", 0.0, 0.0, 0.5131], ["N", 0.1667, 0.3333, 0.5131], ["N", 0.3333, 0.6667, 0.5131], ["N", 0.3333, 0.1667, 0.5131], ["N", 0.5, 0.5, 0.5131], ["N", 0.6667, 0.8333, 0.5131], ["N", 0.5, 0.0, 0.5131], ["N", 0.6667, 0.3333, 0.5131], ["N", 0.8333, 0.6667, 0.5131], ["N", 0.8333, 0.1667, 0.5131], ["Ga", 0.0, 0.5, 0.4726], ["Ga", 0.1667, 0.8333, 0.4726], ["Ga", 0.0, 0.0, 0.4726], ["Ga", 0.1667, 0.3333, 0.4726], ["Ga", 0.3333, 0.6667, 0.4726], ["Ga", 0.3333, 0.1667, 0.4726], ["Ga", 0.5, 0.5, 0.4726], ["Ga", 0.6667, 0.8333, 0.4726], ["Ga", 0.5, 0.0, 0.4726], ["Ga", 0.6667, 0.3333, 0.4726], ["Ga", 0.8333, 0.6667, 0.4726], ["Ga", 0.8333, 0.1667, 0.4726], ["N", 0.1667, 0.6667, 0.4594], ["N", 0.3333, 1.0, 0.4594], ["N", 0.1667, 0.1667, 0.4594], ["N", 0.3333, 0.5, 0.4594], ["N", 0.5, 0.8333, 0.4594], ["N", 0.5, 0.3333, 0.4594], ["N", 0.6667, 0.6667, 0.4594], ["N", 0.8333, 1.0, 0.4594], ["N", 0.6667, 0.1667, 0.4594], ["N", 0.8333, 0.5, 0.4594], ["N", 0.0, 0.8333, 0.4594], ["N", 1.0, 0.3333, 0.4594], ["Ga", 0.1667, 0.6667, 0.419], ["Ga", 0.3333, 1.0, 0.419], ["Ga", 0.1667, 0.1667, 0.419], ["Ga", 0.3333, 0.5, 0.419], ["Ga", 0.5, 0.8333, 0.419], ["Ga", 0.5, 0.3333, 0.419], ["Ga", 0.6667, 0.6667, 0.419], ["Ga", 0.8333, 1.0, 0.419], ["Ga", 0.6667, 0.1667, 0.419], ["Ga", 0.8333, 0.5, 0.419], ["Ga", 0.0, 0.8333, 0.419], ["Ga", 1.0, 0.3333, 0.419], ["N", 0.0, 0.5, 0.4057], ["N", 0.1667, 0.8333, 0.4057], ["N", 0.0, 0.0, 0.4057], ["N", 0.1667, 0.3333, 0.4057], ["N", 0.3333, 0.6667, 0.4057], ["N", 0.3333, 0.1667, 0.4057], ["N", 0.5, 0.5, 0.4057], ["N", 0.6667, 0.8333, 0.4057], ["N", 0.5, 0.0, 0.4057], ["N", 0.6667, 0.3333, 0.4057], ["N", 0.8333, 0.6667, 0.4057], ["N", 0.8333, 0.1667, 0.4057], ["Ga", 0.0, 0.5, 0.3653], ["Ga", 0.1667, 0.8333, 0.3653], ["Ga", 0.0, 0.0, 0.3653], ["Ga", 0.1667, 0.3333, 0.3653], ["Ga", 0.3333, 0.6667, 0.3653], ["Ga", 0.3333, 0.1667, 0.3653], ["Ga", 0.5, 0.5, 0.3653], ["Ga", 0.6667, 0.8333, 0.3653], ["Ga", 0.5, 0.0, 0.3653], ["Ga", 0.6667, 0.3333, 0.3653], ["Ga", 0.8333, 0.6667, 0.3653], ["Ga", 0.8333, 0.1667, 0.3653], ["N", 0.1667, 0.6667, 0.352], ["N", 0.3333, 1.0, 0.352], ["N", 0.1667, 0.1667, 0.352], ["N", 0.3333, 0.5, 0.352], ["N", 0.5, 0.8333, 0.352], ["N", 0.5, 0.3333, 0.352], ["N", 0.6667, 0.6667, 0.352], ["N", 0.8333, 1.0, 0.352], ["N", 0.6667, 0.1667, 0.352], ["N", 0.8333, 0.5, 0.352], ["N", 0.0, 0.8333, 0.352], ["N", 1.0, 0.3333, 0.352], ["H", 0.3333, 1.0, 0.3309], ["H", 0.1667, 0.1667, 0.3309], ["H", 0.3333, 0.5, 0.3309], ["H", 0.5, 0.8333, 0.3309], ["H", 0.6667, 0.6667, 0.3309], ["H", 0.6667, 0.1667, 0.3309], ["H", 0.8333, 0.5, 0.3309], ["H", 0.0, 0.8333, 0.3309], ["H", 1.0, 0.3333, 0.3309], ["Ga", 0.0021, 0.5022, 0.9989], ["Ga", 0.1678, 0.8348, 0.9994], ["Ga", 0.0031, 0.001, 0.9985], ["Ga", 0.169, 0.3353, 0.0003], ["Ga", 0.3374, 0.6708, 0.9985], ["Ga", 0.3356, 0.1673, 0.0021], ["Ga", 0.5014, 0.5008, 0.0016], ["Ga", 0.6721, 0.8395, 0.0011], ["Ga", 0.5048, 0.0035, 0.0007], ["Ga", 0.6688, 0.3342, 0.9979], ["Ga", 0.8332, 0.6677, 0.9991], ["Ga", 0.8386, 0.1695, 0.9998], ["N", 0.1685, 0.6683, 0.0124], ["N", 0.3351, 0.9993, 0.0134], ["N", 0.1677, 0.1676, 0.0134], ["N", 0.3347, 0.5035, 0.0133], ["N", 0.5032, 0.8361, 0.0134], ["N", 0.5045, 0.3344, 0.0136], ["N", 0.6692, 0.6697, 0.0134], ["N", 0.8394, 0.0048, 0.0134], ["N", 0.6718, 0.1704, 0.0129], ["N", 0.835, 0.5017, 0.0121], ["N", 0.0009, 0.8333, 0.0126], ["N", 0.0031, 0.3373, 0.0129], ["Ga", 0.1669, 0.6668, 0.053], ["Ga", 0.3333, 0.9993, 0.0537], ["Ga", 0.166, 0.1665, 0.0536], ["Ga", 0.3332, 0.5008, 0.0535], ["Ga", 0.5, 0.8333, 0.0535], ["Ga", 0.5014, 0.3336, 0.0537], ["Ga", 0.6675, 0.6673, 0.0537], ["Ga", 0.8347, 0.001, 0.0535], ["Ga", 0.6677, 0.1677, 0.0533], ["Ga", 0.8334, 0.5001, 0.0529], ["Ga", 1.0, 0.8334, 0.0531], ["Ga", 0.0004, 0.3341, 0.0533], ["N", 0.0, 0.5, 0.0669], ["N", 0.1667, 0.8333, 0.0669], ["N", 0.0, 0.0, 0.0669], ["N", 0.1667, 0.3333, 0.0669], ["N", 0.3333, 0.6667, 0.0669], ["N", 0.3333, 0.1667, 0.0669], ["N", 0.5, 0.5, 0.0669], ["N", 0.6667, 0.8333, 0.0669], ["N", 0.5, 0.0, 0.0669], ["N", 0.6667, 0.3333, 0.0669], ["N", 0.8333, 0.6667, 0.0669], ["N", 0.8333, 0.1667, 0.0669], ["Ga", 0.0, 0.5, 0.1074], ["Ga", 0.1667, 0.8333, 0.1074], ["Ga", 0.0, 0.0, 0.1074], ["Ga", 0.1667, 0.3333, 0.1074], ["Ga", 0.3333, 0.6667, 0.1074], ["Ga", 0.3333, 0.1667, 0.1074], ["Ga", 0.5, 0.5, 0.1074], ["Ga", 0.6667, 0.8333, 0.1074], ["Ga", 0.5, 0.0, 0.1074], ["Ga", 0.6667, 0.3333, 0.1074], ["Ga", 0.8333, 0.6667, 0.1074], ["Ga", 0.8333, 0.1667, 0.1074], ["N", 0.1667, 0.6667, 0.1206], ["N", 0.3333, 1.0, 0.1206], ["N", 0.1667, 0.1667, 0.1206], ["N", 0.3333, 0.5, 0.1206], ["N", 0.5, 0.8333, 0.1206], ["N", 0.5, 0.3333, 0.1206], ["N", 0.6667, 0.6667, 0.1206], ["N", 0.8333, 1.0, 0.1206], ["N", 0.6667, 0.1667, 0.1206], ["N", 0.8333, 0.5, 0.1206], ["N", 0.0, 0.8333, 0.1206], ["N", 1.0, 0.3333, 0.1206], ["Ga", 0.1667, 0.6667, 0.1611], ["Ga", 0.3333, 1.0, 0.1611], ["Ga", 0.1667, 0.1667, 0.1611], ["Ga", 0.3333, 0.5, 0.1611], ["Ga", 0.5, 0.8333, 0.1611], ["Ga", 0.5, 0.3333, 0.1611], ["Ga", 0.6667, 0.6667, 0.1611], ["Ga", 0.8333, 1.0, 0.1611], ["Ga", 0.6667, 0.1667, 0.1611], ["Ga", 0.8333, 0.5, 0.1611], ["Ga", 0.0, 0.8333, 0.1611], ["Ga", 1.0, 0.3333, 0.1611], ["N", 0.0, 0.5, 0.1743], ["N", 0.1667, 0.8333, 0.1743], ["N", 0.0, 0.0, 0.1743], ["N", 0.1667, 0.3333, 0.1743], ["N", 0.3333, 0.6667, 0.1743], ["N", 0.3333, 0.1667, 0.1743], ["N", 0.5, 0.5, 0.1743], ["N", 0.6667, 0.8333, 0.1743], ["N", 0.5, 0.0, 0.1743], ["N", 0.6667, 0.3333, 0.1743], ["N", 0.8333, 0.6667, 0.1743], ["N", 0.8333, 0.1667, 0.1743], ["Ga", 0.0, 0.5, 0.2148], ["Ga", 0.1667, 0.8333, 0.2148], ["Ga", 0.0, 0.0, 0.2148], ["Ga", 0.1667, 0.3333, 0.2148], ["Ga", 0.3333, 0.6667, 0.2148], ["Ga", 0.3333, 0.1667, 0.2148], ["Ga", 0.5, 0.5, 0.2148], ["Ga", 0.6667, 0.8333, 0.2148], ["Ga", 0.5, 0.0, 0.2148], ["Ga", 0.6667, 0.3333, 0.2148], ["Ga", 0.8333, 0.6667, 0.2148], ["Ga", 0.8333, 0.1667, 0.2148], ["N", 0.1667, 0.6667, 0.228], ["N", 0.3333, 1.0, 0.228], ["N", 0.1667, 0.1667, 0.228], ["N", 0.3333, 0.5, 0.228], ["N", 0.5, 0.8333, 0.228], ["N", 0.5, 0.3333, 0.228], ["N", 0.6667, 0.6667, 0.228], ["N", 0.8333, 1.0, 0.228], ["N", 0.6667, 0.1667, 0.228], ["N", 0.8333, 0.5, 0.228], ["N", 0.0, 0.8333, 0.228], ["N", 1.0, 0.3333, 0.228], ["H", 0.3333, 1.0, 0.2491], ["H", 0.1667, 0.1667, 0.2491], ["H", 0.3333, 0.5, 0.2491], ["H", 0.5, 0.8333, 0.2491], ["H", 0.6667, 0.6667, 0.2491], ["H", 0.6667, 0.1667, 0.2491], ["H", 0.8333, 0.5, 0.2491], ["H", 0.0, 0.8333, 0.2491], ["H", 1.0, 0.3333, 0.2491], ["In", 0.5729, 0.8972, 0.8801], ["O", 0.1592, 0.0358, 0.8626], ["O", 0.7179, 0.5321, 0.9016], ["O", 0.6566, 0.9897, 0.6615], ["Zn", 0.4993, 0.2845, 0.7284], ["In", 0.1262, 0.6445, 0.6995], ["O", 0.5161, 0.0161, 0.9622], ["O", 0.3133, 0.9396, 0.8032], ["In", 0.9486, 0.9188, 0.7875], ["O", 0.3694, 0.3847, 0.9041], ["In", 0.8775, 0.4, 0.8159], ["O", 0.5603, 0.7073, 0.9147], ["In", 0.8722, 0.224, 0.88], ["O", 0.7758, 0.9394, 0.7821], ["O", 0.3212, 0.6871, 0.8164], ["O", 0.0454, 0.5656, 0.7939], ["Zn", 0.352, 0.5526, 0.7619], ["O", 0.2225, 0.8455, 0.721], ["O", 0.6668, 0.8289, 0.6175], ["O", 0.9955, 0.9859, 0.9608], ["In", 0.6708, 0.6609, 0.6423], ["Zn", 0.582, 0.4199, 0.7977], ["In", 0.2707, 0.9271, 0.8792], ["In", 0.3416, 0.3273, 0.9442], ["Zn", 0.5548, 0.5988, 0.7188], ["O", 0.4861, 0.1338, 0.6711], ["Zn", 0.4092, 0.9617, 0.7366], ["O", 0.8833, 0.8798, 0.9088], ["O", 0.3391, 0.1653, 0.9641], ["O", 0.8413, 0.829, 0.662], ["O", 0.6817, 0.3298, 0.9597], ["O", 0.3461, 0.6973, 0.9609], ["O", 0.4993, 0.2757, 0.8535], ["O", 0.6215, 0.4752, 0.7237], ["O", 0.8157, 0.1221, 0.7248], ["Zn", 0.2358, 0.3968, 0.6994], ["O", 0.818, 0.5014, 0.8462], ["O", 0.3436, 0.1056, 0.9049], ["In", 0.0264, 0.3441, 0.9363], ["O", 0.3328, 0.1724, 0.6187], ["Zn", 0.3027, 0.9561, 0.6843], ["O", 0.1354, 0.0753, 0.7708], ["O", 0.1487, 0.8201, 0.6161], ["O", 0.6626, 0.0082, 0.9169], ["O", 0.598, 0.5777, 0.8132], ["Zn", 0.6897, 0.1734, 0.9413], ["In", 0.1778, 0.6782, 0.9356], ["O", 0.8337, 0.7572, 0.8607], ["O", 0.1235, 0.7463, 0.8601], ["Zn", 0.1688, 0.6748, 0.6355], ["Zn", 0.3092, 0.0874, 0.7802], ["Zn", 0.5633, 0.8188, 0.6881], ["O", 0.344, 0.8488, 0.9125], ["O", 0.4891, 0.7438, 0.7649], ["O", 0.8538, 0.1755, 0.9611], ["O", 0.3573, 0.1105, 0.7388], ["O", 0.5309, 0.9308, 0.7132], ["Zn", 0.9437, 0.3139, 0.7435], ["O", 0.7092, 0.1839, 0.8127], ["Zn", 0.648, 0.1412, 0.6359], ["Zn", 0.9985, 0.8383, 0.6385], ["O", 0.4947, 0.4907, 0.6197], ["In", 0.3121, 0.2341, 0.8742], ["O", 0.8094, 0.3206, 0.6707], ["O", 0.2668, 0.7737, 0.6685], ["O", 0.9422, 0.6513, 0.688], ["Zn", 0.6569, 0.4111, 0.8718], ["O", 0.974, 0.2653, 0.7837], ["Zn", 0.5169, 0.847, 0.943], ["In", 0.8505, 0.0093, 0.9359], ["In", 0.5096, 0.1271, 0.8288], ["O", 0.4805, 0.6914, 0.8632], ["O", 0.4783, 0.9841, 0.6174], ["In", 0.4488, 0.8554, 0.7934], ["O", 0.9817, 0.0703, 0.8232], ["O", 0.9832, 0.156, 0.6655], ["O", 0.6684, 0.2632, 0.7267], ["In", 0.4915, 0.3099, 0.6484], ["Zn", 0.1455, 0.97, 0.7346], ["O", 0.9919, 0.1812, 0.9074], ["Zn", 0.8127, 0.482, 0.637], ["Zn", 0.6425, 0.666, 0.9482], ["O", 0.3292, 0.6648, 0.6179], ["O", 0.0025, 0.6831, 0.916], ["O", 0.5023, 0.6699, 0.6629], ["O", 0.1767, 0.9828, 0.6596], ["Zn", 0.7165, 0.7077, 0.8943], ["O", 0.0415, 0.0025, 0.7081], ["O", 0.3663, 0.5398, 0.7231], ["O", 0.827, 0.1683, 0.6191], ["Zn", 0.985, 0.8272, 0.9399], ["In", 0.9314, 0.6108, 0.765], ["In", 0.3491, 0.0118, 0.9412], ["O", 0.1531, 0.481, 0.6726], ["O", 0.6938, 0.7923, 0.715], ["Zn", 0.5034, 0.8316, 0.635], ["In", 0.9466, 0.9751, 0.8662], ["In", 0.3267, 0.5026, 0.6434], ["O", 0.6725, 0.4847, 0.6639], ["O", 0.6793, 0.8479, 0.9629], ["In", 0.1495, 0.7397, 0.819], ["O", 0.0057, 0.5043, 0.9598], ["O", 0.8328, 0.3258, 0.9122], ["In", 0.8865, 0.8002, 0.7033], ["In", 0.1543, 0.1526, 0.646], ["O", 0.1743, 0.3342, 0.9621], ["O", 0.836, 0.658, 0.6183], ["O", 0.5559, 0.0213, 0.7662], ["O", 0.7568, 0.4294, 0.782], ["Zn", 0.6524, 0.2261, 0.7697], ["O", 0.8172, 0.662, 0.9601], ["Zn", 0.3137, 0.9896, 0.6317], ["O", 0.9698, 0.4989, 0.7305], ["O", 0.1737, 0.5158, 0.9116], ["In", 0.78, 0.4537, 0.7012], ["O", 0.996, 0.0018, 0.6182], ["O", 0.1683, 0.8428, 0.9604], ["O", 0.2807, 0.4093, 0.7894], ["O", 0.1581, 0.3336, 0.6203], ["O", 0.9944, 0.5011, 0.6215], ["O", 0.6522, 0.312, 0.619], ["O", 0.956, 0.7508, 0.8041], ["In", 0.3638, 0.5654, 0.8961], ["In", 0.9807, 0.3278, 0.6471], ["O", 0.943, 0.787, 0.7473], ["Zn", 0.8264, 0.9923, 0.6423], ["O", 0.4889, 0.2274, 0.7926], ["In", 0.6693, 0.1299, 0.6948], ["In", 0.1113, 0.2939, 0.8208], ["In", 0.4134, 0.5668, 0.8268], ["Zn", 0.8215, 0.0933, 0.8075], ["Zn", 0.7875, 0.6507, 0.8276], ["Zn", 0.9728, 0.1261, 0.7057], ["Zn", 0.9383, 0.6569, 0.8769], ["In", 0.6707, 0.924, 0.7455], ["O", 0.4587, 0.9714, 0.8573], ["O", 0.279, 0.3802, 0.8487], ["O", 0.7749, 0.0219, 0.8622], ["O", 0.3191, 0.332, 0.6679], ["O", 0.9766, 0.3352, 0.8447], ["O", 0.1023, 0.294, 0.7281], ["In", 0.8245, 0.4986, 0.9352], ["O", 0.5021, 0.4963, 0.9637], ["Zn", 0.1391, 0.2517, 0.7642]]}, "definitions": "The barrier for holes is the channel's valence edge less the insulator's, and that for electrons is the insulator's conduction edge less the channel's. By our own rule, the glass's valence edge passes over one filled level for every 20 anions, which in oxides usually puts it 0.2 to 0.7 eV under the highest, and with nitrogen can put it further. Its conduction edge passes over up to as many empty levels that are spread over fewer than ten atoms.", "run_times": ["r²SCAN and HSE06 on the channel's crystal (4 atoms): 11 s on 16 vCPUs (Intel Xeon).", "melt, quench and vibrations of the glass with PET-MAD, 6 runs (126 atoms): 2,170 to 3,081 s each on 4 vCPUs (AMD EPYC).", "r²SCAN relaxation of the glass in the DFT code, 6 runs (126 atoms): 197 to 872 s each on 16 vCPUs (AMD EPYC).", "levels of the glass in the DFT code, once with HSE06 and twice with dielectric-dependent PBE0, 6 runs (126 atoms): 428 to 896 s each on 16 vCPUs (AMD EPYC, Intel Xeon).", "melt and quench of the insulator on the channel with PET-MAD, 10 runs (312 atoms): 725 to 1,678 s each on 16 vCPUs (AMD EPYC, Intel Xeon).", "r²SCAN relaxation of the stack in the DFT code, 10 runs (402 atoms): 415 to 850 s each on 16 vCPUs (AMD EPYC, Intel Xeon)."]}